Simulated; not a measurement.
{"formula": "Au4Ga2Sn", "space_group": "Cmmm", "property": "relaxed structure and formation energy", "method": {"name": "r²SCAN", "program": "dft", "known_error": "On alloys and other crystals with few anions or none in our tests, it missed measured formation enthalpies by 0.05 eV per atom and volumes by 1.5% on average. Its competing phases and elements may have used any of our builds. Put on one zero, their energies agreed within 0.13 meV per atom in nine of ten, but about one magnetic run in fifty ended in another state."}, "notes": ["A learned potential took the relaxation's first steps, and DFT finished it. No distortion of lower symmetry was looked for, except any that an order of spins or orbitals brings, so the crystal may be unstable against one.", "The values with spin–orbit coupling rest on a further run, with no atom moved. All the others leave it out.", "The hull is built from a list of measured and predicted phases of these elements, in the same method. Most of those were relaxed by a learned potential and then loosely by DFT, which in a few left the potential's cell as it was.", "In our tests the cohesive energies of 22 transition metals missed by 0.4 eV per atom on average, and a compound carries its elements' errors in proportion.", "The states at the Fermi level are averaged over about 0.1 eV.", "A label such as Au1 counts that element's sites, in the structure's order.", "The formation energy is relative to fcc Au, α-Ga and grey Sn.", "Our list of phases has no other structure of this formula, so none was compared.", "r²SCAN puts grey tin, the reference for Sn, about 0.1 eV per atom too far below white tin, the metal (against the real difference in Mehl et al., arXiv:2010.07168). So a metal's formation energy can be about 0.1 eV too high for each Sn atom, as our fit to measured intermetallics also finds, with a wide scatter. That changes its energy above the hull only where elemental Sn is a competing phase."], "caution": "Some of these results are doubtful; see the notes after them.", "values": {"formation_energy_eV_per_atom": -0.104, "energy_above_hull_meV_per_atom": 67, "cohesive_energy_eV_per_atom": 3.34, "band_gap_eV": 0.0, "states_at_fermi_level_per_eV_per_atom": 0.35, "unenhanced_sommerfeld_coefficient_mJ_per_K2_per_mol_of_atoms": 0.82, "density_g_per_cm3": 12.71, "volume_Å3_per_atom": 19.52, "magnetic_order": "none", "formation_energy_with_spin_orbit_eV_per_atom": -0.102, "band_gap_with_spin_orbit_eV": 0.0, "states_at_fermi_level_with_spin_orbit_per_eV_per_atom": 0.36, "dimensions_of_bonding": 3, "is_polar": false, "nearest_neighbours_Å": {"Au–Ga": 2.56, "Au–Sn": 2.92}, "neighbours": {"Au1": "2 Ga at 2.56 Å (161° apart), 2 Sn at 2.92 Å and 5 Au (1 at 2.96 and 4 at 3.04 Å)", "Au2": "4 Ga at 2.66 Å, 4 Au at 3.04 Å and 1 Sn at 3.08 Å", "Ga": "6 Au (2 at 2.56 and 4 at 2.66 Å)", "Sn": "6 Au (4 at 2.92 and 2 at 3.08 Å) and 2 Sn at 3.56 Å"}, "shortest_distances_of_other_pairs_Å": {"Ga–Ga": 3.56, "Ga–Sn": 3.63}, "lowest_mixture_of_other_formulas": [{"formula": "Au3Ga2", "space_group": "Pnma", "share_of_atoms": 0.714, "formation_energy_eV_per_atom": -0.187, "structure_is_from": "Alexandria"}, {"formula": "AuSn", "space_group": "P6_3/mmc", "share_of_atoms": 0.286, "formation_energy_eV_per_atom": -0.13, "structure_is_from": "the Materials Project"}], "energy_above_that_mixture_meV_per_atom": 67}, "structure": {"cell": {"a": 7.6, "b": 10.097, "c": 3.562}, "sites": [["Au", "4g", 0.1949, 0, 0], ["Au", "4j", 0, 0.1951, 0.5], ["Ga", "4e", 0.25, 0.25, 0], ["Sn", "2c", 0.5, 0, 0.5]], "relaxed_in": "r²SCAN", "before_relaxation": {"source": "a calculated one from the Alexandria database", "space_group": "Cmmm", "cell": {"a": 7.796, "b": 10.168, "c": 3.563}, "sites": [["Au", "4g", 0.1948, 0, 0], ["Au", "4j", 0, 0.1946, 0.5], ["Ga", "4e", 0.25, 0.25, 0], ["Sn", "2c", 0.5, 0, 0.5]]}}, "notes_on_the_results": {"notes": ["In a separate calculation of its elastic constants at 0 K, a strain lowered the structure's energy, so it came out mechanically unstable. These values are for it undistorted.", "No lower state came from starting with parallel spins."]}, "run_times": {"relaxation_and_ground_state": ["The learned potential PET-MAD, first guess at the structure, which DFT may not use (7 atoms): 9 s on 4 vCPUs (AMD EPYC).", "r²SCAN single point, 5 runs (7 atoms): from 5 s (240 k-points, light settings) to 14 s (240 k-points, spin-polarised, light settings) on 4 vCPUs, summing to 53 s.", "r²SCAN relaxation (7 atoms, 288 k-points, 6 steps): 6 s on 16 vCPUs (AMD EPYC).", "r²SCAN single point with band energies (7 atoms, 336 k-points, bands at 272 k-points): 12 s on 16 vCPUs (AMD EPYC).", "r²SCAN single point with density of states (7 atoms, 128 k-points, 1,024-point k-mesh for the density of states): 12 s on 4 vCPUs (AMD EPYC).", "r²SCAN+SOC single point with density of states (7 atoms, 128 k-points, 1,024-point k-mesh for the density of states): 30 s on 16 vCPUs (Intel Xeon).", "Together these used 18 vCPU-minutes."]}}